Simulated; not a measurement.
{"formula": "BaLa2Cr2O7", "space_group": "I4/mmm", "property": "electric field gradients and quadrupole couplings", "method": {"name": "r²SCAN+U (U = 1 eV on Cr)", "program": "dft", "known_error": "In our tests on 74 crystals, none a known magnet or with a U, 83 quadrupole couplings lay typically 10% from the measured ones, but small ones can be far off, and in four salts with nearly degenerate d orbitals Fe's Mössbauer splittings were mostly 1.6 to 3 times too large."}, "notes": ["The gradients are for atoms at rest. Vzz is the tensor's principal value of largest size. A coupling is the size of eQVzz/h, for the isotope's tabulated quadrupole moment Q (Stone, IAEA, INDC(NDS)-0833, 2021). A site's number counts its element's sites in the structure's order.", "The gradients are those of the magnetic state, whose order, uneven filling of the orbitals or slight distortion can give a site a gradient or an asymmetry that the structure's symmetry forbids. Where it makes a site's atoms differ, the largest is given. An NQR line leaves out the hyperfine field of that order, which would split it.", "The remaining notes are on the crystal's structure and ground state.", "In our tests on oxides, the gap in r²SCAN with a U missed measured ones by 0.5 eV on average, and was about as often too wide as too narrow.", "r²SCAN+U can choose the wrong magnetic order, or give one to a crystal that really has none."], "values": {"sites": {"Ba": {"Vzz_1e21_V_per_m2": 8.25, "asymmetry": 0.0, "isotope": "137Ba", "quadrupole_coupling_size_MHz": 47.1, "highest_NQR_line_MHz": 23.5}, "La": {"Vzz_1e21_V_per_m2": -13.3, "asymmetry": 0.0, "Vzz_axis": "along c (towards a neighbouring O)", "isotope": "139La", "quadrupole_coupling_size_MHz": 66.1, "highest_NQR_line_MHz": 14.2}, "Cr": {"Vzz_1e21_V_per_m2": 1.8, "asymmetry": 0.0, "isotope": "53Cr", "quadrupole_coupling_size_MHz": 6.53, "highest_NQR_line_MHz": 3.26}, "O1": {"Vzz_1e21_V_per_m2": 7.71, "asymmetry": 0.0, "isotope": "17O", "quadrupole_coupling_size_MHz": 4.77, "highest_NQR_line_MHz": 1.43}, "O2": {"Vzz_1e21_V_per_m2": 0.75, "asymmetry": 0.0, "isotope": "17O", "quadrupole_coupling_size_MHz": 0.465, "highest_NQR_line_MHz": 0.14}, "O3": {"Vzz_1e21_V_per_m2": 5.2, "asymmetry": 0.09, "isotope": "17O", "quadrupole_coupling_size_MHz": 3.22, "highest_NQR_line_MHz": 0.965}}}, "structure": {"cell": {"a": 3.937, "c": 20.3}, "sites": [["Ba", "2a", 0, 0, 0], ["La", "4e", 0, 0, 0.1809], ["Cr", "4e", 0, 0, 0.402], ["O", "2b", 0, 0, 0.5], ["O", "4e", 0, 0, 0.298], ["O", "8g", 0, 0.5, 0.1053]], "relaxed_in": "r²SCAN+U (U = 1 eV on Cr)", "starting_structure": "a guess, made by putting other elements into another crystal's structure, and relaxing or resizing it with learned potentials"}, "ground_state": {"method": "r²SCAN+U", "program": "dft", "energy_above_hull_meV_per_atom": 0, "magnetic_order": "antiferromagnetic"}, "run_times": {"this_property": ["r²SCAN+U single point with electric field gradients (24 atoms, 189 k-points, spin-polarised): 33 s on 16 vCPUs (AMD EPYC)."]}}